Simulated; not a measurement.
{"film": "amorphous In–Zn oxide (In:Zn = 1:1)", "defect": "one added O", "series": "Added O atoms in amorphous In–Zn oxide (In:Zn = 1:1), from site to site", "method": "Plane-wave PAW DFT in our DFT code, at the one k-point (¼, ¼, ¼) and at the film's own fixed lattice. r²SCAN found the structures, with the middle of a smooth cutoff at 330 eV in the searches and then at 540 eV. HSE06, DD-PBE0 and HISS are single points at those structures, at 510 eV. DD-PBE0 has 1/ε∞ = 0.248 of exact exchange, by the film's calculated ε∞, and HISS is a double range-separated hybrid. An even number of electrons was relaxed without spin, and then tested for a lower magnetic state in r²SCAN, but in the hybrids only at a peroxide's saddles with a narrow gap. \"HSE06, relaxed\" is no single point, but has each structure converged again in HSE06. At each charge DFT relaxed starting structures about the site. Where a first round of those gave a form of the wanted sort, with an even number of electrons, a learned potential proposed more. The lowest form of that sort was taken, which needn't be the lowest in the cell. Where hops were searched, it then settled, step by step, into any lower minimum that it reaches with its charge kept, either over less than 0.2 eV or, if that minimum is no hop away, by a way no higher than its lowest hop. The film wasn't annealed about it. At −2 the added O is an oxide ion like the rest, and is taken to be the one that is left over when all O are matched to the perfect film's sites by the least movement. At 0 two O are bonded, as a peroxide. The first starts lay within about 3.5 Å of the chosen O, and were followed wherever they relaxed to. The charge −1, which has one hole within 4.2 Å of the added O, was searched from their forms. A single hole counts as trapped if two atoms have at least 0.45 of its spin in r²SCAN, by Hirshfeld's moments. r²SCAN tends to spread a hole, and to distort the film too little about it. It may find none where a hybrid would, and the hybrids' single points may bind one too weakly. That, or a missed form, would make the correlation energy U too low. So a hole was also relaxed in HSE06 directly, with the metals pushed back from one O near the defect, and the spin set there. It began from r²SCAN's lowest minimum, or from the form with no hole, and r²SCAN's starts may include its result. In \"HSE06, relaxed\", levels and comparisons between sites take the lower of the two forms, unless that hole went over 4.2 Å away. Where it's over 0.1 eV the lower, those comparisons leave out the other methods' values that involve this charge, as a film's means always do. They leave out those values in every method where HSE06's hole didn't stay at the defect, and r²SCAN's lies over 0.2 eV above one that spread or went elsewhere. A formation energy has the Fermi level at the same method's conduction edge, counts O from ½O₂ at rest, and has Kumagai and Oba's correction for a charge's images. A level (q/q′) is the Fermi level at which those charges' lowest forms tie. Unless they say otherwise, levels are counted from the same method's conduction edge in the perfect cell, with its atoms at rest, so a positive one is in the band. The valence edge is that cell's highest filled level, and a level under it means that the holes would rather be in the band. Two charges' forms may lie at different places, and what is calculated from both then includes the energy of that move. The edges are from a 2×2×2 mesh through Γ. Electrons that spread over more than a quarter of the atoms are the band's, and give no value. Atoms' charges and spins, lengths and harmonic wavenumbers are r²SCAN's, the last with all but the defect's own atoms held. A free energy adds the ideal gases, those atoms' modes and an O₂'s spin states, less the chosen O's three modes for each O of the film that those atoms include or replace, and no other change in the film's vibrations or edges. To see whether the glass itself had relaxed, each of r²SCAN's forms was undone and relaxed, which can miss a gain. A form one hop away wasn't, and may include one. It's the end of a hop that was recorded, and others may end lower. In, Ga and Zn count as bonded to O, F or N within 2.65, 2.35 and 2.5 Å, and to Cl within 0.35 more. Two anions are bonded within 2.1 Å, or 2.3 with Cl. A metal's count of O leaves out an added O₂. Its bond to O is broken or made if it passes that length by 0.15 Å on both sides. Coordinates are in Å from the middle of the defect's anions, or from the O that has most of a lone hole, as are a form's distances to the chosen site and to other forms. The film's change leaves out any atom that is added or taken out, with its bonds.", "film's_making": "The film is modelled by 7 cubic, periodic and stoichiometric cells of 162 atoms, with no surface and no hydrogen of their own. A learned potential cooled each from a melt, at 10 K/ps from 1,900 to 700 K, at no pressure. 5 more of this film's cells were dropped for beginning to crystallise. r²SCAN relaxed the cells to zero pressure, though a cube keeps a shear stress of about 1 GPa, and aged them: it put a vacancy (neutral, and +2) or a proton at each O, or a hydride beside each metal atom, relaxed, undid that and relaxed again, and kept any form that was over 0.04 eV lower with no O–O or metal–metal bond. A wider search can still find lower ones. A sputtered or ALD film isn't made so, and its structure may differ.", "known_errors": "At 30 sites of ten such defects in three compositions, r²SCAN's search was repeated with up to twice the starts and other random shakes. Of their 55 forms, 51 kept their energy within 0.05 eV. The other four differed by 0.3 to 0.5 eV (20 to 35% of r²SCAN's mean gap), two each way, so a search can miss a lower form. In cells four times as large, relaxed again in r²SCAN at the lower cutoff and with no new search, 55 formation energies moved by 0.13 eV, and 39 levels by 0.12 (root mean squares; both about 9% of that gap). Those of charged added O, of two holes and of two trapped electrons moved by up to 0.5. At the same structures, 16 r²SCAN levels differed in VASP by 0.04 eV, and 47 formation energies by 0.08 (root mean squares; 3 and 6% of that gap). From each method's conduction edge, 27 two-electron levels of added O, and of N, F or Cl in an O's place, lay on average 0.60 eV higher in r²SCAN than in the RPA with G₀W₀'s edge, and 0.42 higher in HSE06 (20 and 14% of G₀W₀'s gap). DD-PBE0's and HISS's differed from the RPA's by 2 and 4% of it (root mean squares).", "lab_check": "No energy or level of this defect in an amorphous film was compared with a measurement, so those and their trends with composition are unchecked. We found no sound measured energy of a peroxide of In, Ga or Zn. In crystals, the enthalpies of making Li₂O₂, SrO₂ and BaO₂ from their metals' oxides and O₂ were compared with measured ones, at 298 K and with r²SCAN's harmonic modes. HSE06's were too high by 0.29 eV for each added O (a root mean square; 49% of their size), which misses our bar of 0.2 eV, DD-PBE0's by 49%, HISS's by 41% and r²SCAN's by 27%. HSE06's changes between metals were off by 17% of the measured changes, within our bar of 50%. HSE06's gap of amorphous InGaZnO₄ is 21% under measured ones, and DD-PBE0's and HISS's are 8 to 9% over.", "cell": {"atoms": "In36 Zn36 O90", "side_Å": 12.68, "film's_density_g/cm³": 6.32}, "site": "cell 3, site 139, an O that was chosen at random, apart from its cell's others", "cell's_gap_eV": {"r²SCAN": 0.83, "HSE06": 1.87, "DD-PBE0": 2.53, "HISS": 2.76, "HSE06, relaxed": 1.94}, "calculated_static_permittivity_in_the_correction": 14.6, "charges": [{"charge": "0", "starting_structures": "42", "it_is": "a peroxide ion", "bonds": ["O–O at 1.499 Å"], "its_anions": [{"atom": "O", "its_metals_(and_how_many_O_each_has)": "Zn at 1.96 Å (4 O), Zn at 2.09 Å (4 O)", "Bader_charge_e": -0.69}, {"atom": "O", "its_metals_(and_how_many_O_each_has)": "Zn at 2.06 Å (5 O), In at 2.13 Å (6 O)", "Bader_charge_e": -0.73}], "from_the_chosen_site_Å": 3.24, "film's_change": {"furthest_move": "Zn by 0.90 Å", "move_over_0.5_Å": "4 Zn and 2 O", "bonds_broken": "6 Zn–O", "bonds_made": "5 Zn–O"}, "atoms_within_3.5_Å_xyz": "O 0.03 0.49 0.56; O -0.03 -0.49 -0.56; Zn 0.54 -1.01 1.93; Zn -1.79 1.19 0.79; Zn -1.54 -1.89 -0.38; In -0.11 0.47 -2.46; In 2.58 0.01 -0.23; O -2.65 -0.59 0.72; O -0.64 -2.39 1.37; O 2.38 -0.32 1.87; O 2.06 0.67 -2.18; O -0.19 2.53 -1.81; O 2.53 -1.97 -1.06", "its_own_atoms'_wavenumbers_cm⁻¹": [854, 496, 439, 291, 263, 204], "formation_energy_eV": {"r²SCAN": 0.79, "HSE06": 0.93, "DD-PBE0": 0.92, "HISS": 0.75, "HSE06, relaxed": 0.91}, "to_add_for_a_free_energy_eV": {"against": "0.2 bar of O₂", "100 °C": 0.36}}, {"charge": "−1", "starting_structures": "10, of which 8 spread the hole over many atoms", "its_anions": [{"atom": "O", "its_metals_(and_how_many_O_each_has)": "Zn at 1.96 Å (4 O), Zn at 2.03 Å (5 O), Zn at 2.16 Å (5 O), In at 2.16 Å (6 O)", "Bader_charge_e": -1.11, "spin": 0.3}], "atoms_with_at_least_0.1_of_the_hole's_spin": [{"atom": "O", "its_metals_(and_how_many_O_each_has)": "Zn at 1.96 Å (4 O), Zn at 2.03 Å (5 O), Zn at 2.16 Å (5 O), In at 2.16 Å (6 O)", "Bader_charge_e": -1.11, "spin": 0.3, "is_the_defect's_own_atom": true}, {"atom": "O", "its_metals_(and_how_many_O_each_has)": "Zn at 1.92 Å (4 O), Zn at 1.97 Å (4 O), In at 2.08 Å (6 O)", "Bader_charge_e": -1.21, "spin": 0.17, "from_the_first_Å": 2.52, "is_the_defect's_own_atom": false}, {"atom": "O", "its_metals_(and_how_many_O_each_has)": "Zn at 1.92 Å (5 O), Zn at 1.99 Å (4 O), Zn at 2.04 Å (5 O), In at 2.18 Å (6 O)", "Bader_charge_e": -1.23, "spin": 0.12, "from_the_first_Å": 2.64, "is_the_defect's_own_atom": false}], "from_the_chosen_site_Å": 4.96, "film's_change": {"furthest_move": "Zn by 0.88 Å", "move_over_0.5_Å": "3 Zn and 2 O", "bonds_broken": "1 In–O and 5 Zn–O", "bonds_made": "4 Zn–O"}, "atoms_within_3.5_Å_xyz": "O 0.00 0.00 0.00; Zn -0.28 -1.85 -0.59; Zn -1.12 1.55 0.68; Zn 0.92 -1.00 1.68; In 1.79 1.16 -0.37; O 1.58 -1.68 -1.02; O 0.18 2.62 -0.25; O -0.59 -2.28 1.36; O 1.84 0.83 1.95; O -1.44 0.68 2.40; O -2.82 1.08 -0.41; Zn -2.10 -1.14 2.02; Zn -2.43 0.18 -2.10; O -0.91 -0.82 -2.99; O 1.93 1.16 -2.55; In 1.56 -0.97 -2.98", "formation_energy_eV": {"r²SCAN": 0.5, "HSE06": 1.0, "DD-PBE0": 0.72, "HISS": 0.6, "HSE06, relaxed": 0.8}, "of_which_the_images'_correction_in_r²SCAN_eV": 0.05, "the_hole_as_it_relaxed_in_HSE06_directly,_with_that_method's_lengths_and_spins": {"its_anions": [{"atom": "O", "its_metals_(and_how_many_O_each_has)": "In at 2.07 Å (6 O), In at 2.09 Å (5 O), In at 2.12 Å (6 O)", "spin": 0.06}], "atoms_with_at_least_0.1_of_the_hole's_spin": [{"atom": "O", "its_metals_(and_how_many_O_each_has)": "Zn at 1.91 Å (4 O), Zn at 2.02 Å (4 O), In at 2.16 Å (6 O)", "spin": 0.54, "is_the_defect's_own_atom": false}, {"atom": "O", "its_metals_(and_how_many_O_each_has)": "Zn at 2.04 Å (4 O), In at 2.07 Å (5 O), Zn at 2.08 Å (5 O)", "spin": 0.35, "from_the_first_Å": 2.26, "is_the_defect's_own_atom": false}], "from_the_chosen_site_Å": 5.19, "from_the_other_charges'_forms_Å": {"0": 7.2, "−2": 0.4}, "film's_change": {"furthest_move": "O by 1.25 Å", "move_over_0.5_Å": "4 O", "bonds_broken": "4 In–O and 2 Zn–O", "bonds_made": "3 Zn–O"}, "formation_energy_eV": {"HSE06, relaxed": 0.87}, "notes": ["This is from a second start. From the first, which isn't counted, the hole went to an O 6.9 Å away, where it lies 0.04 eV lower."]}}, {"charge": "−2", "starting_structures": "48", "it_is": "an oxide ion", "its_anions": [{"atom": "O", "its_metals_(and_how_many_O_each_has)": "In at 2.06 Å (5 O), In at 2.08 Å (5 O), In at 2.10 Å (5 O)", "Bader_charge_e": -1.25}], "from_the_chosen_site_Å": 5.28, "film's_change": {"furthest_move": "O by 1.12 Å", "move_over_0.5_Å": "7 O and 1 In", "bonds_broken": "5 In–O and 2 Zn–O", "bonds_made": "2 In–O and 4 Zn–O"}, "atoms_within_3.5_Å_xyz": "O 0.00 0.00 0.00; In -0.06 -1.81 0.97; In -0.40 1.94 0.65; In 2.07 0.11 -0.35; Zn -1.45 -0.82 -1.98; O 1.37 2.05 -0.79; O -1.89 -1.84 -0.41; O 2.03 -0.83 1.56; O 1.53 -1.86 -1.34; O -2.22 1.02 1.33; O -2.74 0.75 -1.64; O -1.39 -1.78 2.57; O -0.32 -0.36 -3.39; In -3.43 -0.21 0.16", "its_own_atoms'_wavenumbers_cm⁻¹": [619, 506, 294], "formation_energy_eV": {"r²SCAN": 0.1, "HSE06": -0.04, "DD-PBE0": -0.64, "HISS": -1.14, "HSE06, relaxed": -0.1}, "of_which_the_images'_correction_in_r²SCAN_eV": 0.44, "to_add_for_a_free_energy_eV": {"against": "0.2 bar of O₂"}}], "between_the_charges'_forms_in_r²SCAN_Å": {"0 and −1": 3.0, "0 and −2": 6.8, "−1 and −2": 4.0}, "levels_from_the_conduction_edge_eV": {"(0/−2)": {"r²SCAN": -0.35, "HSE06": -0.48, "DD-PBE0": -0.78, "HISS": -0.94, "HSE06, relaxed": -0.51}, "(0/−1)": {"r²SCAN": -0.3, "HSE06": 0.07, "DD-PBE0": -0.21, "HISS": -0.14, "HSE06, relaxed": -0.12}, "(−1/−2)": {"r²SCAN": -0.39, "HSE06": -1.04, "DD-PBE0": -1.36, "HISS": -1.74, "HSE06, relaxed": -0.9}}, "those_levels_over_the_valence_edge_eV": {"(0/−2)": {"r²SCAN": 0.49, "HSE06": 1.38, "DD-PBE0": 1.75, "HISS": 1.81, "HSE06, relaxed": 1.43}, "(0/−1)": {"r²SCAN": 0.53, "HSE06": 1.94, "DD-PBE0": 2.33, "HISS": 2.61, "HSE06, relaxed": 1.83}, "(−1/−2)": {"r²SCAN": 0.44, "HSE06": 0.83, "DD-PBE0": 1.17, "HISS": 1.01, "HSE06, relaxed": 1.04}}, "correlation_energy_U,_the_second_electron's_level_less_the_first's_eV": {"r²SCAN": -0.1, "HSE06": -1.11, "DD-PBE0": -1.15, "HISS": -1.6, "HSE06, relaxed": -0.79}, "stablest_of_these_charges_at_the_conduction_edge,_before_any_hop": {"r²SCAN": "−2", "HSE06": "−2", "DD-PBE0": "−2", "HISS": "−2", "HSE06, relaxed": "−2"}, "those_methods_agree_on_it": true, "notes": ["At charge 0, this is the form into which it settled while its hops were searched, 0.02 eV under the first search's lowest in r²SCAN."], "note_on_the_runs": "A run of rough relaxations has up to four, with the time of all and the steps of the longest.", "run_times": ["rough r²SCAN relaxations of a search, in our DFT code, 41 runs (162 to 163 atoms): 72 to 1,165 s each on 4 vCPUs (AMD EPYC, AMD EPYC 9755, Intel Xeon).", "relaxations with a learned potential, and not DFT, 2 runs (163 atoms): 7 s each on one shared H100.", "r²SCAN relaxation and single point, in our DFT code, 7 runs (162 to 163 atoms): 219 to 502 s each on 8 vCPUs (AMD EPYC, AMD EPYC 9755).", "single points in HSE06, DD-PBE0, HISS, with the search for lower states, in our DFT code, 5 runs (163 atoms): 35 to 113 s each on one H100.", "HSE06 relaxation and single point, in our DFT code, 7 runs (163 atoms): 24 to 81 s each on one H100.", "r²SCAN force constants by finite differences, in our DFT code, 4 runs (162 to 163 atoms): 219 to 635 s each on 8 vCPUs (AMD EPYC, AMD EPYC 9755).", "the molecule O₂ in each method, in our DFT code (2 atoms): 44 s on one H200.", "rough r²SCAN relaxations of a search, in our DFT code (162 atoms): 57 s on 8 vCPUs (AMD EPYC).", "single points in HSE06, DD-PBE0, HISS, with the search for lower states, in our DFT code (162 atoms): 51 s on one H200.", "HSE06 relaxation and single point, in our DFT code (162 atoms): 19 s on one H200.", "single points in r²SCAN, HSE06, DD-PBE0, HISS, with the search for lower states, in our DFT code (162 atoms): 109 s on one H200.", "single points in HSE06, with the search for lower states, in our DFT code (162 atoms): 41 s on one H200."]}